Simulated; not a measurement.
{"formula": "Ba2YMoO6", "space_group": "P2_1/c", "property": "magnetic ground state among collinear orders", "method": {"name": "r²SCAN+U (U = 2.7 eV on Mo)", "program": "dft", "known_error": "On oxides and halides with a U in our tests, it told rightly whether a magnet has a net moment or is an antiferromagnet in 158 of 184, missed measured ordered moments by 0.3 μB on average, and gave an order to 10 of 11 that really have none. Its competing phases and elements may have used any of our builds. Put on one zero, their energies agreed within 0.13 meV per atom in nine of ten, but about one magnetic run in fifty ended in another state."}, "notes": ["The moments are spins alone, and a site's is that within a sphere whose radius is about 0.4 of its atom's shortest bond. That holds only a third to three quarters of a 4d or 5d ion's spin.", "The crystal's structure is within 0.1 Å of space group C2/m.", "The gap in r²SCAN+U may be too narrow, but a U on Mo or W can also open a gap in a crystal that is really a metal.", "A U can give moments to a compound with one d electron that really has none, as it does the metal SrVO₃, and VO₂, whose ions really pair.", "With a U, an order of the d orbitals can distort a crystal far more than it really does."], "caution": "Some of these results are doubtful; see the notes after them.", "structure": {"cell": {"a": 5.938, "b": 5.929, "c": 10.334, "beta": 125.05}, "sites": [["Ba", "4e", 0.2504, 0.0001, 0.7501], ["Y", "2a", 0, 0, 0], ["Mo", "2d", 0.5, 0, 0.5], ["O", "4e", 0.2522, 0.7384, 0.9903], ["O", "4e", 0.2624, 0.229, 0.4913], ["O", "4e", 0.2811, 0.0006, 0.2626]], "relaxed_in": "r²SCAN+U (U = 2.7 eV on Mo)", "starting_structure": "a calculated one from the Alexandria database"}, "values": {"magnetic_order": "ferromagnetic", "kind_of_order_is_decided_in_this_method": false, "net_moment_μB_per_formula_unit": 1.0, "magnetisation_T": 0.078, "site_moments_μB": {"Mo": 0.53}, "list_of_orders_from_another_structure_or_filling": [{"order": "spins opposed in all of the Mo–Mo pairs at 5.91 Å, 1/3 at 5.94 Å and all at 5.99 Å", "energy_meV_per_magnetic_atom": -14.7}, {"order": "spins opposed in half of the Mo–Mo pairs at 5.91 Å, half at 5.94 Å and all at 5.99 Å", "energy_meV_per_magnetic_atom": -14.2}, {"order": "spins opposed in none of the Mo–Mo pairs at 5.91 Å, 2/3 at 5.94 Å and all at 5.99 Å", "energy_meV_per_magnetic_atom": -13.7}, {"order": "spins opposed in all of the Mo–Mo pairs at 5.91 Å, 1/3 at 5.94 Å and half at 5.99 Å", "energy_meV_per_magnetic_atom": -7.1}, {"order": "parallel spins", "energy_meV_per_magnetic_atom": 0}]}, "ground_state": {"method": "r²SCAN+U", "program": "dft", "energy_above_hull_meV_per_atom": 0}, "notes_on_the_results": {"notes": ["By their coarse meshes of k-points, the list's energies can be several meV off.", "The runs in the list of orders may have had another structure, spin state or filling of the orbitals than the ground state, so their energies needn't measure the coupling of its spins.", "The starting structure has space group C2/m with 10 atoms in the primitive cell.", "The magnetic order is undecided, since an order that lay near or below parallel spins in rougher runs has no final run on this structure. The values are for the lowest that has one.", "This is the lowest state found from eight collinear starts and from another calculation's result. The list's distances and energies, per Mo, are from rougher runs with fewer k-points, on the structure to which parallel spins first relaxed. The list leaves out further states.", "Parallel spins end 27 meV per Mo lower from a later start than from an earlier one, which may come from another structure, other moments or another filling of the orbitals.", "Another order, which lay 7.1 meV per Mo below parallel spins in the rougher runs, has no final run on this state's structure.", "The electrons with a U may settle in several states, and this is the lowest that a search found in this cell. The orbitals with a U have less symmetry than the starting structure, and the atoms were free to follow.", "The search for the ground state also went on from the structure and moments of another calculation of this crystal, which had ended lower than its usual starts, and whose times aren't counted here. That calculation began from its own structure, in space group P2_1/c, which may have been a measured one."]}}